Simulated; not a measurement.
{"formula": "CsPuGeSe3", "space_group": "P2_1/m", "property": "effective masses", "method": {"name": "r²SCAN+rVV10 without spin–orbit coupling or phonons, as the bare bands' conductivity masses, averaged over each edge's carriers at 300 K", "program": "The DFT code and BoltzTraP2 26.3.1"}, "notes": ["A carrier's mass is the harmonic mean over directions.", "The distance to the next band is the least at one k-point, among the states within 0.1 eV of the edge.", "A density-of-states mass is that of one band with both spins which would hold as many carriers.", "The moments are held in their order, which a real crystal may have lost at 300 K. Another order, even of nearly the same energy, can halve or double a heavy mass.", "Values are capped at 50 mₑ. A heavier mass is only rough, and the interpolation's noise can make it far too light.", "In reality an actinide's 5f bands are much changed by spin–orbit coupling and by correlation, which are left out, so the figures for any edge that is made of them are only a rough guide.", "Coordinates of k are in the reciprocal axes of the conventional cell.", "The remaining notes are on the crystal's structure and ground state.", "A partly filled 5f shell has several states in r²SCAN, and a calculation can end in one that is up to 0.1 eV per atom above the lowest, with another gap and another ranking of the magnetic orders.", "r²SCAN puts the filled 5f levels of plutonium too high and the empty ones too low, so the real gap may be much wider than r²SCAN's.", "The ground state's two gaps alone don't show whether spin–orbit coupling has inverted the bands.", "With spin–orbit coupling a gap in r²SCAN+rVV10 is usually too narrow, unless the bands are inverted, so it needn't be nearer the real one than the gap without.", "r²SCAN+rVV10 can choose the wrong magnetic order, or give one to a crystal that really has none."], "caution": "Some of these results are doubtful; see the notes after them.", "values": {"electron_mass_mₑ": 0.47, "electron_masses_by_direction_mₑ": {"along b": 0.17, "along a": 2.5, "normal to the ab plane": 22}, "electron_density_of_states_mass_mₑ": 1.2, "effective_density_of_conduction_states_at_300_K_per_cm3": 3.3e+19, "conduction_bottom_at": "Γ", "distance_to_the_next_conduction_band_of_its_spin_eV": 0.25, "distance_to_the_conduction_bottom_of_the_other_spin_eV": 0.02, "hole_mass_mₑ": 5.9, "hole_masses_by_direction_mₑ": {"along b": 2.3, "at 19° from the normal to the ab plane": 18, "at 19° from a": "over 50"}, "hole_density_of_states_mass_mₑ": 5.6, "effective_density_of_valence_states_at_300_K_per_cm3": 3.3e+20, "valence_top_at": "zone-boundary point k = (0, 0, 0.5)", "distance_to_the_next_valence_band_of_its_spin_eV": 0.0, "distance_to_the_valence_top_of_the_other_spin_eV": 0.71}, "structure": {"cell": {"a": 9.092, "b": 4.085, "c": 11.572, "beta": 110.61}, "sites": [["Cs", "2e", 0.2402, 0.25, 0.2842], ["Pu", "2e", 0.64, 0.25, 0.1583], ["Ge", "2e", 0.1245, 0.25, 0.5578], ["Se", "2e", 0.1117, 0.25, 0.7648], ["Se", "2e", 0.5992, 0.25, 0.8988], ["Se", "2e", 0.682, 0.25, 0.4236]], "relaxed_in": "r²SCAN+rVV10", "starting_structure": "a calculated one from the Alexandria database"}, "ground_state": {"method": "r²SCAN+rVV10", "program": "dft", "energy_above_hull_meV_per_atom": 48, "magnetic_order": "ferromagnetic", "kind_of_order_is_decided_in_this_method": false}, "notes_on_the_results": {"notes": ["Holes, whose edge lies at the zone-boundary point k = (0, 0, 0.5): 2.30 mₑ along b, 17.5 at 19° from the normal to the ab plane and 79 at 19° from a, with a harmonic mean of 5.95. Their density-of-states mass, that of one band with both spins which would hold as many carriers as all their valleys do, is 5.56 mₑ. At the edge's own wavevector, the next band of its spin lies 0.10 eV lower. Among the states within 0.1 eV of the edge, that vertical distance falls to zero. The other spin's edge lies about 0.71 eV lower.", "HSE06 puts the valence top at Γ, so the holes' masses may differ from these.", "The gap of these bands, 0.54 eV, is well under HSE06's, 1.23, so a light band's mass is probably too light.", "The remaining notes are on the crystal's structure and ground state.", "The ground state's moments on plutonium are the spins alone, without the orbital moments that spin–orbit coupling brings. The real moments on plutonium, and their order, may be quite different, or they may vanish.", "The magnetic order is undecided, since the lowest states are too close to rank with confidence.", "The gap depends on the order: in r²SCAN+rVV10 and on the same k-points, another state, with opposed spins and no net moment, has a gap that is 0.07 eV wider."], "on_the_method": {"known_error": "We have no test on magnets or on bands as narrow as its holes', whose masses depend strongly on the functional, and whose real carriers often hop as small polarons."}}, "run_times": {"this_property": ["r²SCAN+rVV10 single point with band energies, 6 runs (12 atoms, 96 k-points, spin-polarised): from 3.6 min (bands at 34 k-points) to 11 min (bands at 320 k-points) on 16 vCPUs (Intel Xeon), summing to 38 min.", "BoltzTraP2, band interpolation and Boltzmann transport (12 atoms, 11 bands, 594 irreducible k-points): 25 s on 4 vCPUs (AMD EPYC).", "Together these used 10 vCPU-hours."]}}